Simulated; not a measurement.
{"formula": "TaMo2Te4Se2", "space_group": "R3m", "property": "relaxed structure and formation energy", "method": {"name": "r²SCAN+rVV10", "program": "dft", "known_error": "On layered crystals in our tests, it missed measured formation enthalpies by 0.08 eV per atom and volumes by 1.9% on average. Its competing phases and elements may have used any of our builds. Put on one zero, their energies agreed within 0.13 meV per atom in nine of ten, but about one magnetic run in fifty ended in another state."}, "notes": ["A learned potential took the relaxation's first steps, and DFT finished it. No distortion of lower symmetry was looked for, except any that an order of spins or orbitals brings, so the crystal may be unstable against one.", "The values with spin–orbit coupling rest on a further run, with no atom moved and the spins started along c. All the others leave it out.", "The hull is built from a list of measured and predicted phases of these elements, in the same method. Most of those were relaxed by a learned potential and then loosely by DFT, which in a few left the potential's cell as it was.", "In our tests the cohesive energies of 22 transition metals missed by 0.4 eV per atom on average, and a compound carries its elements' errors in proportion.", "A label such as Mo1 counts that element's sites, in the structure's order.", "The formation energy is relative to bcc Ta, bcc Mo, trigonal Te and trigonal Se.", "Our list of phases has no other structure of this formula, so none was compared.", "The magnetic orders were compared without spin–orbit coupling, which is strong on Ta, and can change which is lowest."], "caution": "Some of these results are doubtful; see the notes after them.", "values": {"formation_energy_eV_per_atom": -0.516, "energy_above_hull_meV_per_atom": 1, "cohesive_energy_eV_per_atom": 4.49, "band_gap_eV": 0.0, "states_at_fermi_level_per_eV_per_atom": 0.24, "unenhanced_sommerfeld_coefficient_mJ_per_K2_per_mol_of_atoms": 0.57, "density_g_per_cm3": 7.85, "volume_Å3_per_atom": 24.46, "magnetic_order": "antiferromagnetic", "kind_of_order_is_decided_in_this_method": true, "net_moment_μB_per_formula_unit": 0.0, "formation_energy_with_spin_orbit_eV_per_atom": -0.51, "band_gap_with_spin_orbit_eV": 0.0, "states_at_fermi_level_with_spin_orbit_per_eV_per_atom": 0.25, "dimensions_of_bonding": 2, "is_polar": true, "nearest_neighbours_Å": {"Ta–Se": 2.61, "Mo–Te": 2.71}, "neighbours": {"Ta": "6 Se at 2.61 Å and 6 Ta at 3.51 Å [TaSe₆ trigonal prism]", "Mo1 and Mo2": "6 Te at 2.71 to 2.72 Å [MoTe₆ trigonal prism]", "Te1, Te2, Te3 and Te4": "3 Mo at 2.71 to 2.72 Å", "Se1 and Se2": "3 Ta at 2.61 Å"}, "shortest_distances_of_other_pairs_Å": {"Mo–Mo": 3.51}, "lowest_mixture_of_other_formulas": [{"formula": "MoTe2", "space_group": "P6_3/mmc", "share_of_atoms": 0.667, "formation_energy_eV_per_atom": -0.306, "structure_is_from": "the Materials Project"}, {"formula": "TaSe2", "space_group": "P6_3/mmc", "share_of_atoms": 0.333, "formation_energy_eV_per_atom": -0.938, "structure_is_from": "the Materials Project"}], "energy_above_that_mixture_meV_per_atom": 1}, "structure": {"cell": {"a": 3.508, "c": 61.976}, "sites": [["Ta", "3a", 0, 0, 0], ["Mo", "3a", 0, 0, 0.2244], ["Mo", "3a", 0, 0, 0.4431], ["Te", "3a", 0, 0, 0.0806], ["Te", "3a", 0, 0, 0.1389], ["Te", "3a", 0, 0, 0.5286], ["Te", "3a", 0, 0, 0.5869], ["Se", "3a", 0, 0, 0.3068], ["Se", "3a", 0, 0, 0.36]], "relaxed_in": "r²SCAN+rVV10", "before_relaxation": {"source": "a calculated one from the Alexandria database", "space_group": "P3m1", "cell": {"a": 3.523, "c": 22.494}, "sites": [["Ta", "1a", 0, 0, 0], ["Mo", "1a", 0, 0, 0.3489], ["Mo", "1b", "1/3", "2/3", 0.6836], ["Te", "1a", 0, 0, 0.6025], ["Te", "1a", 0, 0, 0.7647], ["Te", "1b", "1/3", "2/3", 0.2679], ["Te", "1b", "1/3", "2/3", 0.43], ["Se", "1b", "1/3", "2/3", 0.0739], ["Se", "1b", "1/3", "2/3", 0.9262]]}}, "notes_on_the_results": {"notes": ["The states at the Fermi level are averaged over about 0.1 eV. Its bands overlap so little that this average may be what gives it most of them, so they and the Sommerfeld coefficient are only rough.", "The crystal's relaxation began in space group P3m1 with 9 atoms in the primitive cell, and didn't keep that symmetry.", "Through its 6 Se, Ta shares edges with 6 Ta. Through its 6 Te, each Mo shares edges with 6 Mo.", "The strongest bonds, judged by their lengths, form layers, and the shortest contact between those is Te–Se at 3.87 Å.", "DFT often gives a metal weak moments that the real one lacks, so this one's may not be real.", "Against the structure on which the magnetic orders were first compared, the lowest one's relaxation strains the crystal by up to 5.2% and shifts atoms by up to 0.86 Å.", "It has no gap, as the valence and conduction bands overlap, by at least 0.04 eV.", "With spin–orbit coupling it has no gap, as the valence and conduction bands overlap by at least 0.07 eV. Without it there is none, as they overlap by at least 0.04 eV. The two overlaps come from different k-points, so a change in them needn't all be the coupling's."]}, "run_times": {"relaxation_and_ground_state": ["The learned potential PET-MAD, first guess at the structure, which DFT may not use (9 atoms): 8 s on 4 vCPUs (AMD EPYC).", "r²SCAN+rVV10 single point, 5 runs (9 atoms): from 17 s (200 k-points, light settings) to 37 s (200 k-points, spin-polarised, light settings) on 4 vCPUs (AMD EPYC), summing to 2.1 min.", "r²SCAN+rVV10 single point, 8 runs (spin-polarised, light settings): from 11 s (9 atoms, 98 k-points) to 1.9 min (36 atoms, 72 k-points) on 16 vCPUs (AMD EPYC), summing to 4.4 min.", "r²SCAN+rVV10 relaxation, 2 runs (9 atoms, spin-polarised): 28 s (450 k-points, 2 steps) and 30 s (225 k-points, 7 steps) on 16 vCPUs (AMD EPYC).", "r²SCAN+rVV10 single point (36 atoms, 72 k-points, spin-polarised, light settings): 15 min on 16 vCPUs (AMD EPYC).", "r²SCAN+rVV10 single point, 8 runs (spin-polarised, light settings): from 12 s (9 atoms, 288 k-points) to 2.1 min (36 atoms, 72 k-points) on 16 vCPUs (AMD EPYC), summing to 6.5 min.", "r²SCAN+rVV10 single point, 2 runs (9 atoms, 200 k-points, spin-polarised, light settings): 25 to 26 s each on 4 vCPUs (AMD EPYC).", "r²SCAN+rVV10 relaxation, 15 runs (spin-polarised): from 34 s (9 atoms, 576 k-points, 4 steps) to 10 min (36 atoms, 192 k-points, 6 steps) on 16 vCPUs (AMD EPYC), summing to 46 min.", "r²SCAN+rVV10 single point with band energies, 2 runs (36 atoms, 144 k-points, spin-polarised): 4.2 min (bands at 39 k-points) and 6.3 min (bands at 116 k-points) on 16 vCPUs (AMD EPYC).", "r²SCAN+rVV10 single point with density of states (36 atoms, 24 k-points, 192-point k-mesh for the density of states, spin-polarised): 3.0 min on 16 vCPUs (AMD EPYC).", "r²SCAN+rVV10+SOC single point with density of states (36 atoms, 24 k-points, 192-point k-mesh for the density of states): 6.3 min on 16 vCPUs (AMD EPYC).", "r²SCAN+rVV10+SOC single point with band energies (36 atoms, 24 k-points, bands at 17 k-points): 4.2 min on 16 vCPUs (AMD EPYC).", "Together these used 26 vCPU-hours."]}}